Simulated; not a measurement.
{"formula": "Sc4Ru3Au", "space_group": "P4/mmm", "property": "Bader charges", "method": {"name": "r²SCAN, with Bader's analysis of the density", "program": "our DFT code", "known_error": "In our tests on over 100 crystals, our DFT code's and VASP's mean charges of an element differed by 0.01 e in the median, and by about 0.3 e at most, in perchlorates, where our DFT code's match a calculation with all the electrons."}, "notes": ["Sites are numbered by element in the order of the structure's list, and are given only where an element's atoms differ by 0.05 e or more.", "A Bader charge is not an oxidation state: in a salt it's usually smaller, and in an alloy it also counts how the atoms share the space.", "Our own script averages the atoms' charges, and gives any maximum of the density on a bond between two like atoms of a non-metal or metalloid to those atoms.", "Electrons between the atoms, as in an electride, count as an atom's unless the density has a maximum there.", "The values leave out spin–orbit coupling."], "structure": {"cell": {"a": 4.557, "c": 6.512}, "sites": [["Sc", "4i", 0, 0.5, 0.2387], ["Ru", "1a", 0, 0, 0], ["Ru", "1b", 0, 0, 0.5], ["Ru", "1c", 0.5, 0.5, 0], ["Au", "1d", 0.5, 0.5, 0.5]], "relaxed_in": "r²SCAN", "starting_structure": "a calculated one from the Alexandria database"}, "values": {"mean_charges_e": {"Sc": 1.52, "Ru": -1.51, "Au": -1.57}, "charges_of_unlike_sites_e": {"Ru1": -1.62, "Ru2": -1.33, "Ru3": -1.57}, "mean_basin_volumes_Å3": {"Sc": 10.2, "Ru": 23.2, "Au": 25.1}}, "ground_state": {"method": "r²SCAN", "program": "our DFT code", "energy_above_hull_meV_per_atom": 14, "magnetic_order": "none"}, "run_times": {"this_property": ["Our DFT code, r²SCAN single point with Bader charges (8 atoms, 640 k-points): 25 s on 4 vCPUs (AMD EPYC)."]}}